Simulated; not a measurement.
{"formula": "PbTi3O7", "space_group": "P2_1/m", "property": "spin–orbit splittings at the band edges", "method": {"name": "r²SCAN with spin–orbit coupling", "program": "dft", "known_error": "In our tests on 11 semiconductors with no atom heavier than tellurium, r²SCAN's split-off energies were typically 5% under the measured ones (in Carrier and Wei, arXiv:cond-mat/0403409), while its gaps are usually too narrow, and its spin splittings have had only one test against measurement (Sakano et al., arXiv:1205.3005)."}, "notes": ["The bands, and so the gap, were made self-consistent with spin–orbit coupling, with no atom moved.", "The crystal has an inversion, which with time reversal keeps every level twofold, so no band's spins are split.", "Coordinates of k are in the reciprocal axes of the conventional cell.", "The remaining notes are on the crystal's structure and ground state.", "The gap in r²SCAN is typically 20 to 30% too narrow, by our tests."], "values": {"r²SCAN_gap_without_the_coupling_eV": 2.36, "r²SCAN_gap_with_the_coupling_eV": 2.37, "valence_top_at": "near k = (0.5, 0.46, −0.5)", "conduction_bottom_at": "near k = (0.04, 0, 0.41)", "valence_spin_splitting_meV": 0, "valence_spin_splitting_coefficient_α_eV_Å": 0, "conduction_spin_splitting_meV": 0, "conduction_spin_splitting_coefficient_α_eV_Å": 0}, "structure": {"cell": {"a": 6.607, "b": 3.805, "c": 10.757, "beta": 98.2}, "sites": [["Pb", "2e", 0.0042, 0.25, 0.1503], ["Ti", "2e", 0.2538, 0.25, 0.6553], ["Ti", "2e", 0.5517, 0.25, 0.8986], ["Ti", "2e", 0.6942, 0.25, 0.5653], ["O", "2e", 0.2504, 0.25, 0.8237], ["O", "2e", 0.3556, 0.25, 0.4787], ["O", "2e", 0.4741, 0.25, 0.0732], ["O", "2e", 0.566, 0.25, 0.7143], ["O", "2e", 0.7443, 0.25, 0.383], ["O", "2e", 0.8324, 0.25, 0.9443], ["O", "2e", 0.9553, 0.25, 0.629]], "relaxed_in": "r²SCAN", "starting_structure": "a calculated one from the Materials Project"}, "ground_state": {"method": "r²SCAN", "program": "dft", "energy_above_hull_meV_per_atom": 0, "magnetic_order": "none"}, "notes_on_the_results": {"notes": ["Without the coupling, neither edge is a threefold level that lies clear of the other bands, so no split-off energy is given."]}, "run_times": {"this_property": ["r²SCAN+SOC single point with band energies (22 atoms, 36 k-points, with a search for the band edges): 9.2 min on 16 vCPUs (AMD EPYC)."]}}